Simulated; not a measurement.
{"formula": "BaP4Te2", "space_group": "Pnma", "property": "point defect", "of": {"defect": "As on P's site", "site": ["P", "4c", 0.3785, 0.25, 0.1206]}, "method": {"name": "HSE06 supercell at one k-point, with the atoms held where r²SCAN+rVV10 left them after a search in PBEsol, and corrected for its size", "program": "VASP 6.6.1, with our DFT code for the band gap and the permittivities, and pydefect 0.10.1 for the correction"}, "notes": ["Charges from +2 to −4 were calculated, in a supercell of 56 atoms whose images lie 9.6 Å apart. There, at one mean-value k-point, away from Γ, VASP relaxed 24 defect structures with PBEsol, and then, with r²SCAN+rVV10, the best at each charge that the defect held. A relaxation stops, often at its first step in the second functional, once it is predicted to gain under 4 meV more in the first or 8 meV in the second, and that gain is counted. One that runs out of steps may have up to 50 meV left. The size correction (after Kumagai and Oba) uses a static permittivity of 12.2 to 19.5 by axis. Of three sites it is on the one that is lowest at a charge of 0, by 0.05 and 0.17 eV in PBEsol. Its other charges were started only there, and on another site its levels may differ.", "An electron that might trap itself beside it wasn't sought. Only the nearest neighbours are listed, so longer bonds may be left out.", "The remaining notes are on the crystal's structure and ground state.", "The gap in r²SCAN+rVV10 is typically 20 to 30% too narrow, by our tests."], "caution": "Some of these results are doubtful; see the notes after them.", "structure": {"cell": {"a": 16.564, "b": 6.498, "c": 7.095}, "sites": [["Ba", "4c", 0.1621, 0.25, 0.1003], ["P", "4c", 0.0967, 0.25, 0.6659], ["P", "4c", 0.3785, 0.25, 0.1206], ["P", "8d", 0.0651, 0.0063, 0.4619], ["Te", "4c", 0.2473, 0.25, 0.5952], ["Te", "4c", 0.4373, 0.25, 0.4404]], "relaxed_in": "r²SCAN+rVV10", "starting_structure": "a measured one from the Crystallography Open Database"}, "values": {"host_band_gap_eV": 1.7, "stable_charges": null, "transition_levels": [{"charges": "0/-2", "above_valence_band_eV": null, "below_conduction_band_eV": null}]}, "ground_state": {"method": "r²SCAN+rVV10", "program": "our DFT code", "energy_above_hull_meV_per_atom": 0, "magnetic_order": "none"}, "notes_on_the_results": {"notes": ["VASP then ran HSE06 on six of the defect's structures and on the perfect cell, with the atoms held. Those are the states that were stable in r²SCAN or might become so, and the hybrid hasn't tested any other charge. The valence-band top is the perfect cell's highest level, moved by r²SCAN's step from its k-point to the true top, and the gap of 1.7 eV is HSE06's by our DFT code. These values leave out spin–orbit coupling, which narrows the ground state's gap by 0.04 eV.", "The study in r²SCAN has these doubts. At a charge of −2, but for the move of the conduction-band bottom to HSE06's, electrons are bound hardly more deeply than in the perfect crystal, if at all, and may lie on the host. So that charge isn't counted. Whether a charge more negative than 0 is stable isn't known, since that turns on an energy that this method can't give. The hybrid ran only on its structures, so a level beside a charge of −2 isn't settled here either.", "As the Fermi level rises through the gap, the defect's charge seems to go from 0 to −2. (0/−2) isn't settled, and came out 1.63 eV above the valence-band top and 0.07 eV below the conduction-band bottom. It takes more than one electron at once, and there the charge −1 lies at most 0.07 eV higher (which is what a free electron adds to the charge of 0), so the size of any negative U isn't known. No positive state was found to be stable in the gap (though the crossing (+2/0) lies only 0.02 eV inside the valence band).", "Counting from the valence-band top, the study from r²SCAN+rVV10's energies, in the same gap, has (+2/0) at 0.04 eV; (0/−2) at 1.59 eV. Not all of that study's levels are settled.", "At a charge of 0, it has 2 P at 2.33 Å and 1 Te at 2.58 Å, where P had 2 P at 2.22 Å and 1 Te at 2.47 Å. At a charge of −2, it has 2 P at 2.34 Å and 1 Te at 2.56 Å, where P had 2 P at 2.22 Å and 1 Te at 2.47 Å, and one P atom has moved 0.8 Å towards the defect's site.", "That near the conduction-band bottom, and at so high a charge, (0/−2) may not lie in the gap at all, given the error of the correction for the cell's size."], "on_the_method": {"known_error": "This sort of defect wasn't checked systematically, but donors' levels deeper than 0.1 eV were 0.3 eV from measured ones on average, and anion vacancies' 0.5 eV."}}, "run_times": {"this_property": ["Our DFT code, r²SCAN single point (28 atoms, 18 k-points): 19 s on 4 vCPUs (AMD EPYC).", "Our DFT code, r²SCAN single point (28 atoms, 60 k-points): 16 s on 16 vCPUs (AMD EPYC).", "Our DFT code, r²SCAN single point with band energies, 3 runs (28 atoms, 18 k-points): from 12 s (bands at 11 k-points) to 20 s (bands at 37 k-points) on 16 vCPUs, summing to 47 s.", "Our DFT code, HSE06 single point with band energies (28 atoms, 18 k-points, bands at 3 k-points): 4.2 min on 32 vCPUs (Intel Xeon).", "Our DFT code, r²SCAN single point with band energies (28 atoms, 24 k-points, bands at 4 k-points): 15 s on 16 vCPUs (Intel Xeon).", "Our DFT code, r²SCAN DFPT Γ-point phonons, permittivity and Born charges with their ground state (28 atoms, 32 k-points, further k-points of its own for the field's response): 5.5 min on 16 vCPUs (Intel Xeon).", "pydefect, finite-size charge corrections, 30 runs: 2 to 4 s each on 4 vCPUs, summing to 88 s.", "Its runs, timed or not, include those on the perfect crystal, and the semilocal search for the defect's structures."]}}